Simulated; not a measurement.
{"kind": "a ferroelectric domain wall's energy and its barrier to moving", "material": "AlN", "phase": "wurtzite (P6₃mc), whose non-polar parent has flat hexagonal layers. That phase is assumed, and needn't be the stable one, nor switch in practice", "condition": "a bulk crystal strained across its polar axis, by +2% in both directions, with c relaxed, as in a film", "wall": "180° wall on (31-40), an IDB* with a kink every 3½ cells, whose step moves those kinks", "method": "Plane-wave PAW DFT at 0 K, with no applied field and no zero-point energy, in our DFT code, whose builds are named with the runs below. The main method is r²SCAN+rVV10, on whose forces the structures were relaxed. The periodic cell has 140 sites and two walls, and is 27 Å long. Its first two vectors are the single domain's, and its third was free, under that domain's own stress, so that the energies are enthalpies. The two domains were joined at a plane and relaxed, from 3 starts. The learned potential PET-MAD then relaxed 15 shaken or shifted copies of one wall, and found no other low form that passed our tests. The step is a climbing elastic band of 7 images, on which one wall moves by 0.76 Å to its next like place, everywhere at once. PET-MAD relaxed 4 starting paths, and DFT 1 of them, with steps that the potential proposed. All that was done again in r²SCAN and PBEsol, each from its own relaxed crystal. The values in LDA and HSE06 are single points on the main method's structures, stretched to each one's own lattice, which tend to agree better than separate relaxations would. Our DFT code's energies are on a 4×2×1 k-mesh through Γ, where the relaxations had it shifted, at a cutoff of 540 eV (510 in HSE06). Its search for lower electronic states was on for each of those points, which were closed shells, without spin. A real wall moves far more easily, by small nuclei and with the help of heat.", "numerical_checks": "In a few early wurtzites and PbTiO₃, VASP's wall energies and barriers on the same structures lay within 3% of these. In 19 walls a search three times as wide changed no energy by over 0.1%, and lowered no barrier by over 3.4 mJ/m² (7%). In short cells of 17 wurtzites and PbTiO₃ the RPA's wall energies lay 3 to 14% over r²SCAN's, and its barriers within 9%. In AgI, CuI and CuBr its energies were 25 to 290% higher, and its barriers up to 41%. In nine fluorites its energies lay within 3%, but for the Pbca wall's, which were about 10 mJ/m² (35 to 71%) lower, and its barriers were up to 54% higher. In longer cells GaN's values moved by under 1%, and the energy and barrier of PbTiO₃'s 90° wall by 1.5 and 11%.", "series": ["The 180° wall on (31-40), an IDB* with a kink every 3½ cells, whose step moves those kinks, in bulk AlN that is strained across its polar axis, changing the biaxial strain"], "lab_check": "No measured barrier or binding energy was found, nor any directly measured wall energy, so those are unchecked. The main method met five of six marks on walls' structure and gap, which were set beforehand. At GaN's (10-10) wall one domain's Ga layers lie 7.5 pm along c from the other's N layers, against a measured 8 ± 1 (7% less), and the wall expands by 4.7 pm, against 0 ± 4, which is the miss (1.7% of the planes' spacing; Labat et al., doi:10.1021/acsnano.5b03857). That plane is lower than (11-20), as is seen. The gap there is unchanged within 0.4%, where luminescence suggests a fall of 0.55% (arXiv:1607.04036). That met its mark only barely, so small changes of a gap shouldn't be trusted. In GaN with 31% Sc, the steps between facing columns are 2% larger for the metals, and 15% smaller for N, than those imaged in a film that its authors modelled at that share (arXiv:2312.08645).", "wall_energy_mJ_per_m2": {"r²SCAN+rVV10": 257.7, "r²SCAN": 246.4, "PBEsol": 251.8, "LDA": 265.3, "HSE06": 250.0}, "barrier_to_one_step_mJ_per_m2": {"r²SCAN+rVV10": 119.2, "r²SCAN": 120.0, "PBEsol": 107.0, "LDA": 112.4, "HSE06": 117.6}, "agreement": "The methods agree on the sign of the wall's energy, and span 7% of the largest value. The methods agree on the sign of the barrier, and span 11% of the largest value.", "frame": "The wall lies in the xy plane, with the domain A above it and B below, and a step moves it upwards, so that B grows. From the non-polar parent, A's cations are shifted against its anions towards +x, and B's towards −x, and at a 90° wall both towards +z as well. A row is a line of atoms along x.", "in_r²SCAN+rVV10": {"single_domain": {"lattice_Å": {"a": 3.166, "c": 4.914}, "tensile_stress_GPa": {"a": 9.0, "c": 0.0}, "change_of_polarisation_as_the_wall_passes_by_Berry_phases_µC_per_cm2": 251.0}, "expansion_across_the_wall_pm": 4, "offset_of_A's_cation_lattice_from_B's_along_x_and_y_pm": [66, 0], "rows_across_the_wall": {"columns": "element, height above the wall (Å), shift along x (Å) from the middle of its three anions in the basal plane and the two along c", "rows": ["Al -6.2 -0.554", "Al -6.0 -0.554", "Al -5.4 -0.554", "Al -5.2 -0.553", "Al -4.7 -0.556", "Al -4.4 -0.553", "Al -3.9 -0.557", "Al -3.7 -0.555", "Al -3.2 -0.557", "Al -2.9 -0.555", "Al -2.4 -0.557", "Al -2.2 -0.554", "Al -1.6 -0.449", "Al -1.4 -0.556", "Al -0.9 -0.449", "Al -0.6 -0.448", "Al -0.1 -0.449", "Al 0.1 0.449", "Al 0.6 0.448", "Al 0.9 0.449", "Al 1.4 0.556", "Al 1.6 0.449", "Al 2.2 0.554", "Al 2.4 0.557", "Al 2.9 0.555", "Al 3.2 0.557", "Al 3.7 0.555", "Al 3.9 0.557", "Al 4.4 0.553", "Al 4.7 0.556", "Al 5.2 0.553", "Al 5.4 0.554", "Al 6.0 0.554", "Al 6.2 0.554", "Al 6.7 0.554"]}, "bonds_and_charges": {"about": "An ion's neighbours are the counter-ions within 1.27 times the mean of its three shortest bonds.", "in_a_domain": {"Al": {"ions_by_number_of_neighbours": {"4": 2}, "shortest_mean_longest_bond_Å": [1.903, 1.908, 1.91], "least_and_most_Bader_charge": [2.5, 2.5]}, "N": {"least_and_most_Bader_charge": [-2.5, -2.5]}}, "within_2.9_Å_of_the_wall": {"Al": {"ions_by_number_of_neighbours": {"4": 14}, "shortest_mean_longest_bond_Å": [1.88, 1.904, 1.929], "least_and_most_Bader_charge": [2.5, 2.5]}, "N": {"least_and_most_Bader_charge": [-2.5, -2.5]}}, "the_same_at_the_top_of_the_step": {"Al": {"ions_by_number_of_neighbours": {"4": 15}, "shortest_mean_longest_bond_Å": [1.867, 1.909, 2.343], "least_and_most_Bader_charge": [2.49, 2.5]}, "N": {"least_and_most_Bader_charge": [-2.51, -2.48]}}}, "step": {"wall's_area_in_the_cell_Å2": 56.1, "images'_energies_meV": [0, 161, 370, 417, 332, 417, 368, 162, 0], "share_of_the_step's_dipole_by_formal_charges": [0.0, 0.12, 0.24, 0.32, 0.5, 0.68, 0.76, 0.88, 1.0], "furthest_move": "Al, by 0.63 Å", "order": "The cell's 2 moving rows go one after another.", "field_that_would_tilt_every_image_below_the_start_to_first_order_MV_per_cm": 23.0}}, "in_r²SCAN": {"lattice_Å": {"a": 3.169, "c": 4.922}, "tensile_stress_GPa": {"a": 9.0, "c": 0.0}, "change_of_polarisation_as_the_wall_passes_by_Berry_phases_µC_per_cm2": 251.0}, "in_PBEsol": {"lattice_Å": {"a": 3.175, "c": 4.919}, "tensile_stress_GPa": {"a": 8.3, "c": 0.0}, "change_of_polarisation_as_the_wall_passes_by_Berry_phases_µC_per_cm2": 247.8}, "band_edges": {"about": "On the k-mesh, with the potentials lined up in the middles of the domains.", "r²SCAN+rVV10": {"gap_of_a_single_domain_eV": 4.467, "gap_of_the_cell_with_walls_eV": 4.359, "shifts_of_its_valence_and_conduction_edges_eV": [0.08, -0.03]}, "HSE06": {"gap_of_a_single_domain_eV": 5.2, "gap_of_the_cell_with_walls_eV": 5.094, "shifts_of_its_valence_and_conduction_edges_eV": [0.08, -0.03]}}, "structure_in_r²SCAN+rVV10": {"about": "The atoms within 5.5 Å of the plane where the domains were joined, in Å.", "cell": [[4.914, 0.0, 0.0], [0.0, 11.414, 0.0], [0.0, 6.586, 26.686]], "atoms": ["Al 2.202 5.173 -5.469", "N 0.299 5.173 -5.468", "Al -0.254 0.344 -5.211", "N 2.756 0.345 -5.213", "Al 2.201 2.102 -4.710", "N 0.299 2.102 -4.707", "Al -0.254 8.685 -4.451", "N 2.756 8.684 -4.453", "Al 2.200 -0.975 -3.952", "N 0.299 -0.973 -3.946", "Al -0.255 5.613 -3.694", "N 2.756 5.610 -3.694", "Al 2.200 7.365 -3.189", "N 0.299 7.367 -3.184", "Al -0.256 2.537 -2.929", "N 2.759 2.542 -2.935", "Al 2.199 4.294 -2.423", "N 0.302 4.293 -2.427", "Al -0.257 -0.533 -2.165", "N 2.761 -0.536 -2.176", "Al 2.217 1.215 -1.695", "N 0.288 1.216 -1.686", "Al -0.258 7.813 -1.404", "N 2.761 7.808 -1.414", "Al 2.217 9.556 -0.930", "N 0.289 9.560 -0.923", "Al -0.242 4.764 -0.669", "N 2.748 4.750 -0.667", "Al 2.216 6.483 -0.167", "N 0.291 6.494 -0.159", "Al 0.391 1.670 0.167", "N 2.316 1.659 0.159", "Al 2.849 3.389 0.669", "N -0.140 3.403 0.667", "Al 0.390 10.011 0.930", "N 2.318 10.007 0.923", "Al 2.865 0.339 1.405", "N -0.154 0.345 1.414", "Al 0.390 6.938 1.695", "N 2.319 6.937 1.686", "Al 2.864 8.686 2.166", "N -0.154 8.689 2.177", "Al 0.408 3.859 2.423", "N 2.306 3.860 2.427", "Al 2.863 5.616 2.929", "N -0.152 5.611 2.935", "Al 0.407 0.787 3.190", "N 2.309 0.786 3.184", "Al 2.862 2.540 3.694", "N -0.149 2.542 3.694", "Al 0.407 9.128 3.952", "N 2.308 9.126 3.947", "Al 2.861 10.882 4.452", "N -0.149 10.883 4.454", "Al 0.406 6.051 4.710", "N 2.308 6.051 4.707", "Al 2.861 7.808 5.212", "N -0.149 7.808 5.214", "Al 0.405 2.979 5.468", "N 2.308 2.979 5.468"]}, "run_times": ["r²SCAN+rVV10 relaxation of the unit cell in our DFT code, with starts or steps proposed by the learned potential PET-MAD, and its Berry phases, 2 runs (4 atoms): 26 to 32 s each on 8 vCPUs (AMD EPYC).", "r²SCAN+rVV10 relaxations and elastic bands of a clean wall in our DFT code, with starts or steps proposed by the learned potential PET-MAD (140 atoms): 999 s on 8 vCPUs (AMD EPYC).", "r²SCAN+rVV10 single points in our DFT code, with a search for lower electronic states (140 atoms): 105 s on 8 vCPUs (AMD EPYC).", "LDA relaxation of the unit cell in our DFT code, with starts or steps proposed by the learned potential PET-MAD, and its Berry phases, 2 runs (4 atoms): 17 to 24 s each on 8 vCPUs (AMD EPYC).", "LDA single points in our DFT code, with a search for lower electronic states (140 atoms): 60 s on 8 vCPUs (AMD EPYC).", "HSE06 relaxation of the unit cell in our DFT code, with starts or steps proposed by the learned potential PET-MAD, 2 runs (4 atoms): 19 to 27 s each on 8 vCPUs (AMD EPYC).", "HSE06 single points in our DFT code, with a search for lower electronic states (140 atoms): 39 s on one H200.", "r²SCAN relaxation of the unit cell in our DFT code, with starts or steps proposed by the learned potential PET-MAD, and its Berry phases, 2 runs (4 atoms): 22 to 35 s each on 8 vCPUs (AMD EPYC).", "r²SCAN relaxations and elastic bands of a clean wall in our DFT code, with starts or steps proposed by the learned potential PET-MAD (140 atoms): 890 s on 8 vCPUs (AMD EPYC).", "r²SCAN single points in our DFT code, with a search for lower electronic states (140 atoms): 134 s on 8 vCPUs (AMD EPYC).", "PBEsol relaxation of the unit cell in our DFT code, with starts or steps proposed by the learned potential PET-MAD, and its Berry phases, 2 runs (4 atoms): 20 to 24 s each on 8 vCPUs (AMD EPYC).", "PBEsol relaxations and elastic bands of a clean wall in our DFT code, with starts or steps proposed by the learned potential PET-MAD (140 atoms): 669 s on 8 vCPUs (AMD EPYC).", "PBEsol single points in our DFT code, with a search for lower electronic states (140 atoms): 66 s on 8 vCPUs (AMD EPYC)."]}